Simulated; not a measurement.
{"formula": "La4PdAg3", "space_group": "Pmm2", "property": "magnetic moments under pressure", "method": {"name": "r²SCAN, from cells of slightly less and more volume with the shape and atoms relaxed, at 0 K", "program": "dft", "known_error": "In our tests of r²SCAN on three strongly magnetic metals, the net moment's fall with pressure was within 12% of the measured one in two of them, but three times too small in YFe₂, and in 29 crystals whose d ln m/d ln V was 1 or more, another meta-GGA found no magnetic order in half, and typically differed by a factor of two in the rest."}, "caution": "Some of these results are doubtful; see the notes after them.", "structure": {"cell": {"a": 4.075, "b": 4.879, "c": 11.274}, "sites": [["La", "1a", 0, 0, 0], ["La", "1b", 0, 0.5, 0.2946], ["La", "1c", 0.5, 0, 0.5247], ["La", "1d", 0.5, 0.5, 0.7911], ["Pd", "1a", 0, 0, 0.7323], ["Ag", "1b", 0, 0.5, 0.5791], ["Ag", "1c", 0.5, 0, 0.226], ["Ag", "1d", 0.5, 0.5, 0.0754]], "relaxed_in": "r²SCAN", "starting_structure": "a calculated one from the Alexandria database"}, "values": {"log_moment_slope_with_log_volume": null, "hydrostatic_bulk_modulus_GPa": 53.1}, "ground_state": {"method": "r²SCAN", "program": "dft", "energy_above_hull_meV_per_atom": 15, "magnetic_order": "ferromagnetic", "kind_of_order_is_decided_in_this_method": false}, "notes_on_the_results": {"notes": ["With 2% less and more volume (steps of 0.02 in ln V), and the shape and atoms relaxed, in the same magnetic order, the pressure changes by +1.09 and −1.03 GPa, which is a bulk modulus of 53.1 GPa. Each 1% of volume changes a by 0.63%, b by 0.32% and c by 0.05%.", "The integral of the spin density's size, which is 0.12 μB per atom, changes by −28.73% when squeezed and by +6.28% when stretched, but some spins turn over, so no slope is given.", "The remaining notes are on the crystal's structure and ground state.", "The magnetic order is undecided, since the lowest states are too close to rank with confidence. DFT often gives a metal weak moments that the real one lacks, so this one's may not be real."]}, "run_times": {"this_property": ["r²SCAN relaxation in a fixed cell, 8 runs (8 atoms, 378 k-points, spin-polarised): from 2.0 min (3 steps) to 8.9 min (12 steps) on 16 vCPUs (AMD EPYC), summing to 33 min."]}}